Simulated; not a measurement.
{"film": "amorphous In–Zn oxide (In:Zn = 5:1)", "defect": "two added H, from a split H₂", "method": "Plane-wave PAW DFT in VASP 6.6.1, with the potentials In_d, Ga_d_GW, Zn, O and H, at 450 eV, in a periodic amorphous cell of about 72 metal atoms, made self-consistent at the one k-point (¼, ¼, ¼). Each run begins with a rough one in PBEsol, which in a charged cell gives a BRMIX warning, as it starts from neutral atoms. Every run is a single point at a structure that r²SCAN relaxed in our DFT code, in a cell that a learned potential had quenched. A defect's structure is a minimum from a search about one site. It needn't be the lowest there, nor its charge the stable one. The cell has one defect for about 100 O, and a uniform background cancels any charge. Its O are matched to the perfect film's by the least movement, which also names any vacant site, and a distance from the defect is from the nearest of that site and its H. r²SCAN and LAK are meta-GGAs, and HSE06 is a screened hybrid. A quadrupole coupling, as NMR sees it, is C_Q = eQV_zz/h, where V_zz is the largest principal value in size of the electric field gradient at the nucleus, with the atoms at rest and no spin. η is that tensor's asymmetry, from 0 to 1, and near 1 the sign of C_Q means little. Q is 2.85783 for ²H, −25.58 for ¹⁷O, 772 for ¹¹⁵In, 107 for ⁷¹Ga and 122 for ⁶⁷Zn, in mb (Pyykkö, Mol. Phys. 116, 1328, 2018), the last good to 8%. The cores are frozen, so their polarisation is left out. The atoms described are any H, any hydroxyl's O, the nearest metal to any H on metal and, where electrons are trapped, the nearby metal or pair of metals whose spheres gain most s electrons in r²SCAN. Beside an H, those must also match the metals that hold the electrons in our DFT code. If that leaves no O or no metal, the most changed one is added, which is that within 4 Å whose 1s level the defect moves most, up or down. In, Ga and Zn count as bonded to O within 2.65, 2.35 and 2.5 Å, and to H within 2.45, 2.2 and 2.25, and H to O within 1.3.", "film's_making": "The film is modelled by 7 cubic, periodic and stoichiometric cells of 174 atoms, with no surface and no hydrogen of their own. A learned potential cooled each from a melt, at 30 K/ps from 1,900 to 700 K, at no pressure. Most compositions were cooled more slowly, but those like this one then tend to crystallise. 1 more of this film's cells was dropped for beginning to crystallise. r²SCAN relaxed the cells to zero pressure, though a cube keeps a shear stress of about 1 GPa, and aged them: it put a vacancy (neutral, and +2) or a proton at each O, or a hydride beside each metal atom, relaxed, undid that and relaxed again, and kept any form that was over 0.04 eV lower with no O–O or metal–metal bond. A wider search can still find lower ones. A sputtered or ALD film isn't made so, and its structure may differ.", "known_errors": "Against PySCF's r²SCAN with all electrons in 11 small molecules, the gradients at In, Ga and Zn were on average 10 to 12% too small with the usual potentials, and 2 to 4% with semicore ones, which free the next s and p shells. With either they were about 4% too small at O, and 3% too large at H. In four cells of amorphous InGaZnO₄, semicore potentials raised In's by 10%, Ga's by 9% and Zn's by 4%. No value here is corrected for that. In five defects' cells with the usual potentials, a cutoff of 600 eV or four k-points moved an element's in r²SCAN by under 1% on average. No larger cell was tried, and no second code has repeated a film.", "lab_check": "Against seven measured couplings of Zn, Ga and O in crystalline oxides and hydroxides, r²SCAN's median miss was 20%, which misses our bar of 15%, LAK's 20% and HSE06's 18%. r²SCAN's were 20 to 26% too small at three Ga, 43% at the one Zn, and up to 17% too large at three O. With semicore potentials, which we tried afterwards, its median miss was 18%. We found none at In or H, or in a film.", "series": "Quadrupole couplings: split H₂ molecules in amorphous In–Zn oxide (In:Zn = 5:1)", "cell": {"name": "cell 1, site 146", "atoms_with_no_defect": "In60 Zn12 O102", "side_Å": 13.3, "film's_density_g/cm³": 6.63}, "charge": "0", "hydrogen_is": "one H on metal and a hydroxyl", "atoms_within_4_Å_of_the_defect_or_described_below,_by_their_numbers_in_this_cell,_xyz_in_Å": "H 174: 0.00 0.00 0.00; H 175: 0.86 -1.07 -1.93; O 146: -0.71 0.36 0.56; In 44: 2.43 -1.80 -1.33; Zn 66: 1.67 0.75 -3.08; Zn 69: -1.26 -0.92 -2.96; O 84: -0.37 0.73 -3.43; O 128: 3.30 0.05 -2.18; O 116: -1.23 -2.73 -2.32; In 7: -2.57 0.95 -0.38; In 21: -1.63 -1.17 2.02; O 89: 2.16 -1.71 0.76; In 39: -0.02 2.24 1.80; O 104: 2.01 -3.79 -2.20; O 165: 1.26 0.85 2.62; In 13: 0.21 -3.91 -3.16; O 134: 1.84 -2.13 -4.85; O 161: 1.67 2.17 -1.78; O 109: -2.92 -0.60 -1.78; O 157: -3.33 -0.26 1.22; O 117: -1.95 -2.87 0.83; O 154: -0.42 3.58 0.30; In 42: 2.96 -0.32 2.11; O 119: -2.39 2.34 -1.81; O 88: -1.41 -1.24 -5.00; O 142: -0.56 -0.76 3.72; O 129: 4.47 -2.29 -1.33; O 137: -1.76 1.84 2.93; O 163: 1.79 1.07 -5.08", "nuclei": [{"nucleus": "²H of atom 174", "is": "a hydroxyl's H", "neighbours_(and_how_many_O_each_metal_has)": "nearest O at 0.970 and 2.86 Å; its O has In at 2.17 Å (5 O), In at 2.30 Å (5 O), In at 2.36 Å (5 O)", "C_Q_MHz": {"r²SCAN": 0.29, "LAK": 0.291, "HSE06": 0.291}, "η": {"r²SCAN": 0.0, "LAK": 0.0, "HSE06": 0.0}}, {"nucleus": "²H of atom 175", "is": "an H on metal", "neighbours_(and_how_many_O_each_metal_has)": "In at 1.83 Å (4 O); nearest O at 2.65 and 2.69 Å", "C_Q_MHz": {"r²SCAN": 0.044, "LAK": 0.046, "HSE06": 0.045}, "η": {"r²SCAN": 0.1, "LAK": 0.11, "HSE06": 0.1}}, {"nucleus": "¹⁷O of atom 146", "is": "a hydroxyl's O", "neighbours_(and_how_many_O_each_metal_has)": "In at 2.17 Å (5 O), In at 2.30 Å (5 O), In at 2.36 Å (5 O); H at 0.970 Å", "from_the_defect_Å": 0.97, "in_the_perfect_film": "In at 2.06 Å (5 O), In at 2.14 Å (5 O), In at 2.15 Å (5 O)", "moved_from_there_Å": 0.06, "in_the_perfect_film_in_r²SCAN": {"C_Q_MHz": 3.71, "η": 0.46}, "C_Q_MHz": {"r²SCAN": -6.29, "LAK": -6.48, "HSE06": -6.31}, "η": {"r²SCAN": 0.22, "LAK": 0.22, "HSE06": 0.22}}, {"nucleus": "¹¹⁵In of atom 44", "is": "the nearest metal to an H on metal", "neighbours": "O at 2.10, 2.11, 2.20 and 2.21 Å; H at 1.83 Å; nearest metal Zn at 3.18 Å", "from_the_defect_Å": 1.83, "in_the_perfect_film": "O at 2.04, 2.07, 2.09 and 2.09 Å; nearest metal In at 3.20 Å", "moved_from_there_Å": 0.23, "in_the_perfect_film_in_r²SCAN": {"C_Q_MHz": 167, "η": 0.38}, "C_Q_MHz": {"r²SCAN": -268, "LAK": -266, "HSE06": -281}, "η": {"r²SCAN": 0.19, "LAK": 0.19, "HSE06": 0.19}}], "other_atoms_within_4_Å": {"columns": "the atom (and its neighbours), its distance from the defect in Å, C_Q in MHz in the perfect film in r²SCAN, the same here in r²SCAN, LAK and HSE06, and η here in r²SCAN", "rows": ["Zn 66 (4 O) 2.30 19.3 23.0 23.5 23.3 0.42", "Zn 69 (4 O) 2.36 23.4 -28.7 -29.1 -30.0 0.76", "O 84 (In2Zn2) 2.65 -1.50 -1.77 -1.64 -1.89 0.47", "O 128 (In3Zn) 2.69 3.79 -2.49 -2.26 -2.62 0.91", "O 116 (In2Zn) 2.70 4.92 5.51 5.07 5.78 0.53", "In 7 (5 O) 2.77 -235 300 299 316 0.84", "In 21 (5 O) 2.85 224 -251 -250 -266 0.36", "O 89 (In3) 2.86 4.73 4.44 4.02 4.74 0.47", "In 39 (5 O) 2.87 -231 -315 -313 -335 0.71", "O 104 (In3Zn) 2.96 3.53 2.45 2.24 2.59 0.84", "O 165 (In3) 3.03 7.89 7.94 7.57 8.20 0.31", "In 13 (4 O) 3.16 310 297 295 315 0.86", "O 134 (In3) 3.26 3.45 3.51 3.32 3.60 0.38", "O 161 (In2Zn) 3.27 4.05 3.61 3.08 3.97 0.11", "O 109 (In3Zn) 3.47 -1.43 -1.32 -1.28 1.48 1.00", "O 157 (In3Zn) 3.56 0.93 1.37 1.33 1.40 0.58", "O 117 (In4) 3.57 2.92 3.39 3.12 3.57 0.46", "O 154 (In3) 3.62 3.61 -3.51 -3.32 -3.66 0.89", "In 42 (6 O) 3.64 140 116 116 122 0.70", "O 119 (In3) 3.81 5.22 5.47 5.03 5.77 0.40", "O 88 (In3Zn) 3.82 -2.74 -2.75 -2.64 -2.93 0.71", "O 142 (In3Zn) 3.84 3.97 4.16 4.02 -4.27 0.95", "O 129 (In2Zn) 3.86 4.62 4.66 4.22 4.95 0.71", "O 137 (In3) 3.88 5.37 5.57 5.21 5.83 0.63", "O 163 (In3Zn) 3.92 -2.31 -2.08 -1.94 -2.19 0.63"]}, "run_times": ["r²SCAN ground state, with core levels and field gradients, in VASP, 2 runs (174 to 176 atoms): 611 to 740 s each on 16 vCPUs (AMD EPYC).", "LAK ground state, with core levels and field gradients, in VASP (176 atoms): 692 s on 16 vCPUs (AMD EPYC).", "HSE06 ground state, with core levels and field gradients, in VASP (176 atoms): 4,071 s on 16 vCPUs (AMD EPYC)."]}